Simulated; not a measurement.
{"formula": "UTaN2", "space_group": "Pnma", "property": "electric field gradients and quadrupole couplings", "method": {"name": "r²SCAN", "program": "dft", "known_error": "In our tests on 74 crystals, none a known magnet or with a U, 83 quadrupole couplings lay typically 10% from the measured ones, but small ones can be far off, and in four salts with nearly degenerate d orbitals Fe's Mössbauer splittings were mostly 1.6 to 3 times too large."}, "notes": ["The gradients are for atoms at rest. Vzz is the tensor's principal value of largest size. A coupling is the size of eQVzz/h, for the isotope's tabulated quadrupole moment Q (Stone, IAEA, INDC(NDS)-0833, 2021). A site's number counts its element's sites in the structure's order.", "Spin–orbit coupling is left out, which can move the gradients at and beside U and Ta. In our tests it moved some heavy elements' by next to nothing, and Bi's in Bi₂Se₃ by over half.", "The gradients are those of the magnetic state, whose order, uneven filling of the orbitals or slight distortion can give a site a gradient or an asymmetry that the structure's symmetry forbids. Where it makes a site's atoms differ, the largest is given. An NQR line leaves out the hyperfine field of that order, which would split it.", "The remaining notes are on the crystal's structure and ground state.", "A partly filled 5f shell has several states in r²SCAN, and a calculation can end in one that is up to 0.1 eV per atom above the lowest, with another gap and another ranking of the magnetic orders. In our tests, r²SCAN's volumes for metals with moments on uranium ran from 4% too small to 7% too large. In our tests against measurement, r²SCAN bound U₂N₃ too strongly, by 0.12 to 0.15 eV per atom, though it had UN's formation energy right.", "DFT can miss strong correlation in the 5f bands of uranium, so the real states at the Fermi level may be quite different.", "r²SCAN can give a metal moments that are too large, or that the real one lacks, and can choose the wrong order."], "caution": "Some of these results are doubtful; see the notes after them.", "values": {"sites": {"U": {"Vzz_1e21_V_per_m2": null}, "Ta": {"Vzz_1e21_V_per_m2": 7.84, "asymmetry": 0.33, "isotope": "181Ta", "quadrupole_coupling_size_MHz": 601, "highest_NQR_line_MHz": 127}, "N1": {"Vzz_1e21_V_per_m2": -0.8, "asymmetry": 0.85, "Vzz_axis": "at 79° to its shortest bond (to Ta)", "isotope": "14N", "quadrupole_coupling_size_MHz": 0.395, "highest_NQR_line_MHz": 0.379}, "N2": {"Vzz_1e21_V_per_m2": -0.76, "asymmetry": 0.9, "Vzz_axis": "at 67° to its shortest bond (to Ta)", "isotope": "14N", "quadrupole_coupling_size_MHz": 0.375, "highest_NQR_line_MHz": 0.366}}}, "structure": {"cell": {"a": 5.702, "b": 3.237, "c": 10.978}, "sites": [["U", "4c", 0.0777, 0.25, 0.1425], ["Ta", "4c", 0.4302, 0.25, 0.8967], ["N", "4c", 0.1672, 0.25, 0.7557], ["N", "4c", 0.257, 0.25, 0.4928]], "relaxed_in": "r²SCAN", "starting_structure": "a calculated one from the Materials Project"}, "ground_state": {"method": "r²SCAN", "program": "dft", "energy_above_hull_meV_per_atom": 0, "magnetic_order": "antiferromagnetic"}, "notes_on_the_results": {"notes": ["In 10²¹ V/m², Vzz comes out as −8.45 (asymmetry 0.09) at U. That isn't given as a value, since the f shell may be partly filled, and this calculation can't be relied on for which of its orbitals are filled.", "By Löwdin's projections, N1's p orbital along the axis of Vzz holds 1.35 electrons, and the two across it 1.35 each on average; N2's p orbital along the axis of Vzz holds 1.36 electrons, and the two across it 1.35 each on average. These counts move charge from anions to cations, so they compare only between sites with like neighbours, and to about 0.03 electron. In our tests an imbalance of under 0.2 electron followed the gradient poorly.", "At Ta, a coarser mesh of k-points may change the gradient by up to a quarter, or by 0.04 × 10²¹ V/m² where it is small.", "Where the asymmetry is near 1, Vzz's sign and axis say little.", "The remaining notes are on the crystal's structure and ground state.", "The ground state's moments on uranium are the spins alone, without the orbital moments that spin–orbit coupling brings. The real moments on uranium, and their order, may be quite different, and in many such metals they vanish."]}, "run_times": {"this_property": ["r²SCAN single point with electric field gradients, 2 runs (16 atoms, spin-polarised): 2.0 min (896 k-points) and 2.8 min (462 k-points) on 16 vCPUs.", "r²SCAN single point (16 atoms, 512 k-points, spin-polarised): 2.5 min on 16 vCPUs (Intel Xeon).", "Together these used 1.9 vCPU-hours."]}}